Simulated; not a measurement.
{"formula": "TiMn2C", "space_group": "P4/nmm", "property": "relaxed structure and formation energy", "method": {"name": "r²SCAN", "program": "dft", "known_error": "On magnetic metals in our tests, it missed measured formation enthalpies by 0.08 eV per atom and volumes by 2% on average. Its competing phases and elements may have used any of our builds. Put on one zero, their energies agreed within 0.13 meV per atom in nine of ten, but about one magnetic run in fifty ended in another state."}, "notes": ["A learned potential took the relaxation's first steps, and DFT finished it. No distortion of lower symmetry was looked for, except any that an order of spins or orbitals brings, so the crystal may be unstable against one.", "The hull is built from a list of measured and predicted phases of these elements, in the same method. Most of those were relaxed by a learned potential and then loosely by DFT, which in a few left the potential's cell as it was.", "In our tests the cohesive energies of 22 transition metals missed by 0.4 eV per atom on average, and a compound carries its elements' errors in proportion.", "The states at the Fermi level are averaged over about 0.1 eV.", "A label such as Mn1 counts that element's sites, in the structure's order.", "Our list of phases has no other structure of this formula, so none was compared.", "r²SCAN can give a metal moments that are too large, or that the real one lacks, and can choose the wrong order.", "r²SCAN's large moments on Mn made several metals' volumes over 5% too large in our tests."], "caution": "Some of these results are doubtful; see the notes after them.", "values": {"formation_energy_eV_per_atom": -0.474, "energy_above_hull_meV_per_atom": 16, "cohesive_energy_eV_per_atom": 5.16, "band_gap_eV": 0.0, "states_at_fermi_level_per_eV_per_atom": 0.4, "unenhanced_sommerfeld_coefficient_mJ_per_K2_per_mol_of_atoms": 0.94, "density_g_per_cm3": 5.83, "volume_Å3_per_atom": 12.08, "magnetic_order": "ferrimagnetic", "kind_of_order_is_decided_in_this_method": false, "net_moment_μB_per_formula_unit": 0.12, "dimensions_of_bonding": 3, "is_polar": false, "nearest_neighbours_Å": {"Mn–C": 1.97, "Ti–C": 2.1, "Mn–Mn": 2.52}, "neighbours": {"Ti": "5 C (1 at 2.10 and 4 at 2.17 Å), 8 Ti (4 at 2.97 and 4 at 3.07 Å) and 4 Mn at 2.98 Å", "Mn1": "13 Mn at 2.52 to 3.07 Å", "Mn2": "1 C at 1.97 Å, 9 Mn (4 at 2.52, 1 at 2.87 and 4 at 3.07 Å) and 4 Ti at 2.98 Å", "C": "1 Mn at 1.97 Å and 5 Ti (1 at 2.10 and 4 at 2.17 Å) [CMnTi₅ octahedron]"}, "lowest_mixture_of_other_formulas": [{"formula": "TiC", "space_group": "Fm-3m", "share_of_atoms": 0.5, "formation_energy_eV_per_atom": -0.98, "structure_is_from": "the Materials Project"}, {"formula": "Mn", "share_of_atoms": 0.5}], "energy_above_that_mixture_meV_per_atom": 16}, "structure": {"origin_choice": 2, "cell": {"a": 3.069, "c": 10.261}, "sites": [["Ti", "2c", 0.25, 0.25, 0.099], ["Mn", "2c", 0.25, 0.25, 0.4226], ["Mn", "2c", 0.25, 0.25, 0.7021], ["C", "2c", 0.25, 0.25, 0.8942]], "relaxed_in": "r²SCAN", "before_relaxation": {"source": "a calculated one from the Alexandria database", "space_group": "P4/nmm", "origin_choice": 2, "cell": {"a": 3.027, "c": 9.934}, "sites": [["Ti", "2c", 0.25, 0.25, 0.1039], ["Mn", "2c", 0.25, 0.25, 0.4205], ["Mn", "2c", 0.25, 0.25, 0.6956], ["C", "2c", 0.25, 0.25, 0.8892]]}}, "notes_on_the_results": {"notes": ["Another order lies about as low in the rougher runs, and the net moment is small, so the kind of order isn't decided.", "Through its 5 C, Ti shares edges with 8 Ti, and corners with 4 Ti (Ti–C–Ti 176°). That count leaves out Mn.", "The formation energy is relative to ω-Ti (lower in r²SCAN than its usual form), antiferromagnetic δ-Mn (lower in r²SCAN than its usual form) and graphite."]}, "run_times": {"relaxation_and_ground_state": ["The learned potential PET-OMat, first guess at the structure, which DFT may not use (8 atoms): 11 s on 4 vCPUs (AMD EPYC).", "r²SCAN single point (8 atoms, 128 k-points, spin-polarised): 85 s on 4 vCPUs (AMD EPYC).", "r²SCAN relaxation, 8 runs (spin-polarised): from 7 s (8 atoms, 486 k-points, 6 steps) to 29 s (16 atoms, 243 k-points, 9 steps) on 16 vCPUs (AMD EPYC), summing to 2.6 min.", "r²SCAN single point, 13 runs (spin-polarised): from 13 s (8 atoms, 486 k-points, light settings) to 50 s (16 atoms, 242 k-points, light settings) on 4 vCPUs (AMD EPYC), summing to 5.7 min.", "r²SCAN single point, 10 runs (16 atoms, spin-polarised): from 8 s (256 k-points, light settings) to 22 s (512 k-points) on 16 vCPUs (AMD EPYC), summing to 2.4 min.", "r²SCAN single point with band energies (8 atoms, 864 k-points, bands at 207 k-points, spin-polarised): 13 s on 16 vCPUs (AMD EPYC).", "Together these used 1.9 vCPU-hours."]}}